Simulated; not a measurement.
{"material": "amorphous SiO₂/largely crystalline HfO₂ with an oxide layer of 50% La and 50% Na, at 10.9×10¹⁴ cations/cm²", "family": "thinner and thicker dipole layers between amorphous silica and largely crystalline hafnia", "design": {"dopant": "Na", "codopant": "La", "share": 50, "cations": 12}, "added_cations_1e14_per_cm2": {"La": 5.44, "Na": 5.44}, "method": "Learned potentials made this structure. NEP89 quenched the two films, and PET-MAD relaxed them, and then, with every mass set to 25 u, melted the middle of the stack at 5000 K, held it at 3200 K for 4.5 ps, cooled it to 1400 K in 9 ps and then to 100 K, and relaxed it. r²SCAN at 500 eV (PAW, Γ point, dipole correction) then relaxed it for up to 12 steps, towards 0.12 eV/Å. Atoms tagged 0 stayed where the potentials put them, and those tagged 2 moved as one body. The undoped stacks' and crystalline oxides' values were calculated beforehand in the DFT code, with the same PAW files. A threshold shift is the vacuum step of a blank, which is the same stack with a layer of HfO₂, less this stack's. The blank's layer has as many cations as this one. What HSE06 adds to the blank is taken from a blank with eight. No cell was tested for whether bonds still join the silica to the hafnia.", "check_against_measurements": "At this dose the method failed its check. With La, Al and Y, mean shifts from the blank were 0.37 V off, where predicting no shift gives 0.29, though the three came out in the measured order. From the stack with no layer, which wasn't the check's zero, they were 0.20 V off. The measured values were interpolated or scaled from other doses, and the other elements and quantities are unchecked at this one. Measured with La alone, in other stacks: −55 mV for each 10¹⁴/cm² (Suarez-Segovia et al., IEEE Electron Device Letters), and −0.35 V from a cap of unknown dose (Sato et al., VLSI Symposium 2008). No measured shift was compared for Na.", "limits": "There is no silicon channel, gate metal or fixed charge, and the layer was put at the interface by hand. The potentials have no explicit long-range electrostatics. PET-MAD's energies favour large dipoles more than r²SCAN's do, so it probably exaggerates differences between layers. The slab's free faces can set its gap. The melt's height is fixed by an assumed volume for each oxide, which the added thickness mostly repeats.", "note": "This is one small glass. Its step scatters from glass to glass by 0.6 to 1.2 V, depending on the layer, so only the mean of many is a prediction. A state's shares are as the DFT code divides it among the atoms, and another division would give other shares.", "zero_of_the_shifts": "The blank only adds HfO₂ to HfO₂, which should shift nothing, yet its vacuum step lies 0.41 ± 0.05 V from that of the stack with no layer, for an unknown cause. So the zero of these shifts is unsure by about that much, and those from the blank were mostly more negative than the measured ones.", "threshold_shift_of_all_cells_V": {"mean": -1.613, "standard_error": 0.081, "cells": 126, "mean_from_the_stack_with_no_layer": -1.198}, "r2SCAN": {"vacuum_step_hafnia_less_silica_eV": 1.031, "slab_gap_eV": 3.163, "highest_filled_state_shares": {"O": 0.94, "Si": 0.0, "Hf": 0.04, "Na": 0.01, "La": 0.02}, "lowest_empty_state_shares": {"O": 0.68, "Si": 0.2, "Hf": 0.0, "Na": 0.11, "La": 0.01}, "threshold_shift_V": -3.077, "largest_force_left_eV_per_angstrom": 0.038, "dopants": {"La": {"effective_coordination_number": 4.82, "oxygen_bond_angstrom": 2.393, "share_of_its_oxygens_on_Si": 0.39, "share_of_its_oxygens_on_Hf": 0.52}, "Na": {"effective_coordination_number": 3.5, "oxygen_bond_angstrom": 2.371, "share_of_its_oxygens_on_Si": 0.42, "share_of_its_oxygens_on_Hf": 0.47}}, "Si_O_Si_bridges": 45, "oxygens_on_one_Si": 7, "O_O_bonds": 0}, "structure_from_the_learned_potentials": {"cell_angstrom": [10.5, 10.5, 30.0], "elements": "O O O O Si O O Si O O O Si O O Si O O Si O O O O O O O O O O Si O Si O Si O O Si O Si O O O O Si O Si O O Si O O Si Si Si O O Si O O O O O Si Si O Si Si O Si Si Si O O O O O O O O O O Hf Hf Hf Hf Hf O Hf O O Hf Hf O O O O O O O O Hf O O O Hf Hf O Hf O O Hf Hf O Hf O O Hf O O O O O O Hf O O Hf Hf Hf O O Hf Hf Hf O Hf O O O O O O O O O O Na La O O O Na Na O O O O O La O La La La Na O Na La O Na", "tags": "010000101011000010001100101101100111011101101010101010001111111000110110212121212221211122121222221122121221111222212111122112112111222211111221111111111111111111111111", "positions_angstrom": [[1.927, 1.31, 7.654], [9.949, 7.348, 12.555], [3.949, 4.829, 5.883], [0.362, 1.265, 5.534], [1.901, 1.433, 6.022], [4.692, 8.739, 5.399], [7.94, 5.249, 12.656], [2.369, 4.428, 6.013], [1.565, 1.41, 12.371], [0.579, 6.617, 7.457], [1.204, 6.378, 15.403], [6.694, 4.789, 13.603], [9.398, 4.539, 7.234], [5.057, 4.369, 8.084], [8.849, 8.543, 6.079], [2.846, 0.21, 5.507], [1.072, 9.361, 12.158], [0.757, 1.27, 8.771], [10.086, 7.746, 5.358], [2.122, 8.178, 5.878], [9.999, 8.691, 10.174], [8.916, 4.172, 10.758], [7.41, 8.107, 5.446], [7.438, 3.297, 8.46], [3.328, 10.177, 11.397], [5.612, 6.641, 6.693], [5.09, 7.973, 9.637], [4.516, 6.176, 16.117], [5.364, 5.053, 6.653], [0.808, 3.898, 11.929], [4.942, 2.827, 11.74], [6.166, 9.104, 7.517], [8.04, 3.655, 6.982], [3.373, 3.161, 11.769], [0.442, 5.125, 9.562], [8.835, 8.017, 9.273], [9.86, 1.13, 7.966], [1.779, 0.112, 11.428], [2.134, 3.44, 14.152], [0.37, 2.569, 9.688], [2.357, 2.89, 5.46], [6.554, 5.094, 10.211], [7.94, 5.576, 10.96], [6.804, 4.389, 6.172], [1.99, 2.992, 12.648], [1.598, 4.3, 7.469], [5.822, 9.276, 11.788], [5.981, 8.136, 6.21], [7.522, 8.919, 9.75], [1.528, 5.65, 5.258], [4.88, 10.474, 11.232], [9.491, 1.085, 6.379], [6.122, 3.934, 9.227], [8.904, 10.156, 5.927], [3.611, 9.394, 7.705], [0.962, 7.053, 5.94], [7.272, 4.114, 14.921], [3.682, 7.936, 14.196], [8.655, 6.479, 9.716], [1.252, 0.231, 9.899], [5.461, 2.831, 10.193], [10.055, 8.777, 11.84], [6.357, 8.217, 10.661], [8.875, 8.168, 7.653], [4.966, 9.235, 8.596], [0.256, 5.11, 7.972], [7.05, 7.068, 11.496], [10.484, 3.913, 10.527], [3.306, 9.262, 6.106], [4.881, 7.193, 14.9], [5.197, 0.044, 9.593], [8.444, 2.309, 6.159], [2.536, 6.534, 24.679], [0.98, 0.351, 18.873], [2.532, 1.285, 24.682], [0.749, 2.958, 19.008], [6.034, 8.974, 24.738], [9.559, 0.205, 21.057], [4.281, 1.324, 22.728], [9.624, 2.497, 15.579], [9.534, 5.163, 23.208], [4.284, 2.577, 24.312], [0.785, 7.826, 24.31], [9.526, 4.12, 19.237], [7.783, 7.827, 24.31], [4.293, 5.402, 19.057], [0.58, 6.756, 20.598], [7.465, 10.484, 19.047], [7.783, 1.327, 22.727], [0.784, 2.576, 24.311], [0.711, 1.501, 20.553], [2.534, 8.974, 24.742], [1.514, 8.013, 19.359], [0.786, 4.048, 22.922], [0.78, 1.325, 22.726], [2.534, 3.726, 24.74], [9.533, 6.531, 24.68], [7.781, 6.576, 22.725], [3.917, 1.312, 15.718], [2.596, 9.651, 18.997], [6.032, 6.533, 24.68], [9.534, 3.722, 24.733], [6.151, 3.915, 17.265], [2.536, 10.413, 23.213], [7.915, 2.803, 16.586], [6.034, 1.284, 24.682], [6.034, 5.163, 23.209], [9.474, 2.681, 20.734], [9.508, 5.345, 21.035], [7.751, 6.738, 20.58], [4.256, 1.522, 20.588], [7.784, 9.3, 22.922], [6.034, 10.413, 23.212], [9.534, 8.971, 24.733], [6.034, 3.725, 24.737], [7.874, 1.364, 20.483], [4.282, 6.574, 22.723], [8.66, 6.75, 15.38], [6.103, 7.879, 21.143], [2.627, 0.099, 20.993], [2.539, 5.62, 21.003], [4.284, 4.047, 22.922], [4.284, 7.825, 24.31], [7.103, 7.759, 18.783], [4.154, 2.865, 18.977], [7.784, 2.577, 24.311], [5.986, 9.262, 19.689], [5.88, 4.03, 19.278], [4.284, 9.298, 22.923], [2.494, 2.671, 20.841], [2.461, 4.096, 19.326], [4.399, 6.64, 20.66], [9.536, 10.412, 23.21], [0.788, 9.299, 22.923], [2.534, 5.162, 23.21], [7.783, 4.049, 22.921], [4.168, 8.2, 19.445], [5.951, 5.326, 21.051], [5.986, 0.149, 21.164], [9.408, 7.818, 20.446], [9.127, 4.58, 17.177], [9.534, 1.28, 24.683], [0.783, 6.574, 22.725], [0.727, 5.482, 19.047], [8.96, 9.758, 12.514], [1.759, 7.166, 13.332], [4.03, 3.561, 15.915], [6.121, 2.567, 20.614], [5.839, 6.164, 13.911], [5.712, 3.749, 12.802], [8.751, 1.059, 14.039], [2.684, 9.924, 14.861], [8.106, 2.576, 18.637], [7.079, 1.151, 15.881], [5.266, 1.268, 12.097], [4.503, 0.191, 18.982], [7.664, 5.213, 19.209], [7.155, 6.22, 16.988], [2.441, 4.25, 17.271], [2.368, 6.782, 17.165], [10.164, 4.855, 15.062], [5.322, 10.447, 16.597], [9.559, 9.47, 19.029], [6.041, 8.239, 15.448], [0.878, 1.92, 17.032], [7.864, 7.91, 13.73], [2.907, 9.219, 17.076], [7.591, 0.827, 9.248]]}, "structure_after_r2SCAN": {"cell_angstrom": [10.5, 10.5, 30.0], "elements": "O O O O Si O O Si O O O Si O O Si O O Si O O O O O O O O O O Si O Si O Si O O Si O Si O O O O Si O Si O O Si O O Si Si Si O O Si O O O O O Si Si O Si Si O Si Si Si O O O O O O O O O O Hf Hf Hf Hf Hf O Hf O O Hf Hf O O O O O O O O Hf O O O Hf Hf O Hf O O Hf Hf O Hf O O Hf O O O O O O Hf O O Hf Hf Hf O O Hf Hf Hf O Hf O O O O O O O O O O Na La O O O Na Na O O O O O La O La La La Na O Na La O Na", "tags": "010000101011000010001100101101100111011101101010101010001111111000110110212121212221211122121222221122121221111222212111122112112111222211111221111111111111111111111111", "positions_angstrom": [[1.927, 1.31, 7.654], [9.851, 7.148, 12.466], [3.949, 4.829, 5.883], [0.362, 1.265, 5.534], [1.901, 1.433, 6.022], [4.692, 8.739, 5.399], [7.857, 5.077, 12.608], [2.369, 4.428, 6.013], [1.431, 1.337, 12.225], [0.579, 6.617, 7.457], [0.927, 5.973, 15.359], [6.618, 4.529, 13.521], [9.398, 4.539, 7.234], [5.057, 4.369, 8.084], [8.849, 8.543, 6.079], [2.846, 0.21, 5.507], [0.922, 9.279, 12.154], [0.757, 1.27, 8.771], [10.086, 7.746, 5.358], [2.122, 8.178, 5.878], [9.94, 8.585, 10.166], [8.892, 4.132, 10.682], [7.41, 8.107, 5.446], [7.438, 3.297, 8.46], [3.202, 10.035, 11.334], [5.612, 6.641, 6.693], [5.063, 7.931, 9.589], [4.289, 5.713, 15.947], [5.364, 5.053, 6.653], [0.771, 3.88, 11.889], [4.835, 2.697, 11.607], [6.166, 9.104, 7.517], [8.04, 3.655, 6.982], [3.269, 3.036, 11.562], [0.435, 5.148, 9.557], [8.765, 7.959, 9.27], [9.86, 1.13, 7.966], [1.653, -0.017, 11.385], [2.107, 3.263, 14.014], [0.406, 2.591, 9.646], [2.357, 2.89, 5.46], [6.482, 4.998, 10.237], [7.878, 5.51, 10.951], [6.804, 4.389, 6.172], [1.926, 2.877, 12.507], [1.598, 4.3, 7.469], [5.705, 9.162, 11.79], [5.981, 8.136, 6.21], [7.461, 8.862, 9.765], [1.528, 5.65, 5.258], [4.754, 10.344, 11.235], [9.491, 1.085, 6.379], [6.096, 3.867, 9.216], [8.904, 10.156, 5.927], [3.611, 9.394, 7.705], [0.962, 7.053, 5.94], [7.156, 3.707, 14.768], [3.474, 7.446, 13.983], [8.537, 6.409, 9.644], [1.15, 0.15, 9.844], [5.434, 2.688, 10.085], [9.937, 8.614, 11.842], [6.299, 8.135, 10.671], [8.875, 8.168, 7.653], [4.966, 9.235, 8.596], [0.256, 5.11, 7.972], [6.995, 6.975, 11.489], [10.462, 3.916, 10.491], [3.306, 9.262, 6.106], [4.663, 6.787, 14.776], [5.147, 0.002, 9.616], [8.444, 2.309, 6.159], [2.069, 5.862, 24.506], [0.511, -0.285, 18.704], [2.065, 0.613, 24.509], [0.284, 2.314, 18.863], [5.567, 8.302, 24.565], [9.082, -0.45, 20.862], [3.814, 0.652, 22.555], [9.32, 1.936, 15.514], [9.067, 4.491, 23.035], [3.817, 1.906, 24.139], [0.318, 7.154, 24.136], [9.087, 3.493, 19.136], [7.316, 7.155, 24.136], [3.846, 4.782, 18.843], [0.134, 6.12, 20.443], [6.944, 9.881, 18.822], [7.316, 0.655, 22.554], [0.317, 1.904, 24.137], [0.238, 0.848, 20.394], [2.068, 8.303, 24.568], [1.094, 7.386, 19.234], [0.318, 3.376, 22.748], [0.313, 0.654, 22.553], [2.067, 3.054, 24.566], [9.066, 5.859, 24.507], [7.314, 5.905, 22.552], [3.439, 0.752, 15.599], [2.13, 9.043, 18.858], [5.565, 5.862, 24.507], [9.067, 3.05, 24.56], [5.78, 3.353, 17.075], [2.069, 9.741, 23.04], [7.577, 2.274, 16.449], [5.567, 0.613, 24.509], [5.567, 4.491, 23.036], [9.005, 2.033, 20.596], [9.052, 4.709, 20.881], [7.308, 6.113, 20.432], [3.801, 0.897, 20.425], [7.316, 8.628, 22.749], [5.567, 9.742, 23.039], [9.068, 8.299, 24.56], [5.568, 3.053, 24.563], [7.404, 0.712, 20.304], [3.815, 5.903, 22.55], [8.427, 6.283, 15.349], [5.628, 7.221, 20.977], [2.16, -0.546, 20.826], [2.093, 4.953, 20.821], [3.817, 3.376, 22.749], [3.816, 7.153, 24.137], [6.685, 7.148, 18.652], [3.713, 2.248, 18.771], [7.317, 1.906, 24.137], [5.51, 8.611, 19.53], [5.45, 3.4, 19.113], [3.817, 8.626, 22.75], [2.048, 2.026, 20.657], [1.985, 3.456, 19.158], [3.941, 5.983, 20.49], [9.068, 9.741, 23.037], [0.321, 8.627, 22.75], [2.067, 4.491, 23.036], [7.316, 3.378, 22.748], [3.713, 7.545, 19.258], [5.471, 4.659, 20.871], [5.536, -0.505, 20.989], [8.967, 7.177, 20.292], [8.724, 4.014, 17.104], [9.067, 0.609, 24.509], [0.316, 5.902, 22.552], [0.277, 4.844, 18.91], [8.784, 9.531, 12.498], [1.538, 6.524, 13.26], [3.663, 2.989, 15.88], [5.658, 1.926, 20.438], [5.777, 5.884, 13.859], [5.611, 3.606, 12.639], [8.288, 0.754, 13.893], [2.3, 9.272, 14.755], [7.647, 1.967, 18.486], [6.654, 0.716, 15.639], [5.132, 1.162, 12.056], [4.029, -0.434, 18.841], [7.209, 4.594, 19.07], [6.803, 5.655, 16.863], [1.912, 3.641, 17.083], [2.163, 6.242, 17.118], [9.995, 4.333, 15.189], [4.945, 9.975, 16.497], [9.071, 8.836, 18.862], [5.752, 7.873, 15.394], [0.57, 1.25, 16.89], [7.773, 7.613, 13.824], [2.498, 8.622, 16.941], [7.553, 0.788, 9.501]]}, "run_times": ["melt and quench of 2 cells with the learned potential PET-MAD, 64 runs (168 atoms): 3,001 to 10,819 s each on 4 vCPUs (AMD EPYC, Intel Xeon).", "r²SCAN relaxation, 126 runs (168 atoms): 140 to 1,086 s each on 16 vCPUs (AMD EPYC, Intel Xeon).", "HSE06 single point, 4 runs (168 atoms): 629 to 934 s each on 16 vCPUs (AMD EPYC, Intel Xeon)."]}